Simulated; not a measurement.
{"series": "The ions of Sc(NH2)₃₋ₙ(NMe2)ₙ, in the gas", "what_changes": "the number of NH2 ligands that NMe2 replaces, n", "about": "These values are gathered from the members' own records, and the series may have further members that aren't given here. A pair of members is compared in the methods that have both. The methods disagree on it if two put it in opposite orders, each by more than any stated margin, and it's otherwise too close to tell if one is within that margin. Signs are counted likewise. A percentage is null where the mean size is within the margin. Agreement between methods doesn't show that they're right.", "quantities": [{"quantity": "the vertical ionisation energy, in eV", "methods_and_checks": ["Single points in PySCF, in a triple-zeta basis with diffuse functions (quadruple zeta for CCSD(T)), on ωB97X-D3(BJ) structures, with a shared spin–orbit shift and, unless the value is vertical, zero-point energy. A member may never have been made. The check that follows covers only the members that are marked as within it. On 24 measured vertical ionisation energies of transition metals' compounds (d⁰ and d¹⁰ halides and oxides, metallocenes and two carbonyls), ωB97M-V is off by a mean of 0.22 eV (2.3%), which passes the limit of 5% that was set beforehand, as do its trends."], "members": [{"member": "Sc(NH2)3", "ωB97M-V": 9.04, "PBE0-D3(BJ)": 8.45, "r²SCAN-D4": 8.13, "B2GP-PLYP-D3(BJ)": 8.86, "CCSD(T)": 9.1}, {"member": "Sc(NMe2)3", "ωB97M-V": 7.58, "PBE0-D3(BJ)": 7.01, "r²SCAN-D4": 6.68, "B2GP-PLYP-D3(BJ)": 7.57}], "agreement": {"margin": 0.05, "all methods": {"on_each_member's_sign": {"agree": 2, "disagree": 0}, "on_each_pair's_order": {"agree": 1, "disagree": 0}}, "PBE0-D3(BJ) against ωB97M-V": {"on_each_member's_sign": {"agree": 2, "disagree": 0}, "on_each_pair's_order": {"agree": 1, "disagree": 0}, "mean_difference": -0.58, "mean_absolute_difference_as_percent_of_the_mean_size": 7.0, "mean_absolute_difference_in_changes_between_members_as_percent_of_their_mean_size": 1.4}, "r²SCAN-D4 against ωB97M-V": {"on_each_member's_sign": {"agree": 2, "disagree": 0}, "on_each_pair's_order": {"agree": 1, "disagree": 0}, "mean_difference": -0.905, "mean_absolute_difference_as_percent_of_the_mean_size": 10.9, "mean_absolute_difference_in_changes_between_members_as_percent_of_their_mean_size": 0.7}, "B2GP-PLYP-D3(BJ) against ωB97M-V": {"on_each_member's_sign": {"agree": 2, "disagree": 0}, "on_each_pair's_order": {"agree": 1, "disagree": 0}, "mean_difference": -0.095, "mean_absolute_difference_as_percent_of_the_mean_size": 1.1, "mean_absolute_difference_in_changes_between_members_as_percent_of_their_mean_size": 11.6}}}, {"quantity": "the adiabatic ionisation energy, in eV", "methods_and_checks": ["Single points in PySCF, in a triple-zeta basis with diffuse functions (quadruple zeta for CCSD(T)), on ωB97X-D3(BJ) structures, with a shared spin–orbit shift and, unless the value is vertical, zero-point energy. A member may never have been made. Each ion has the lowest form that any start reached. Other isomers weren't searched for, and may lie lower. The check that follows covers only the members that are marked as within it. On 23 measured adiabatic ionisation energies of transition metals' compounds (small oxides, carbonyls, Cp compounds and three monofluorides), ωB97M-V is off by a mean of 0.22 eV (2.9%), which passes the limit of 5% that was set beforehand, as do its trends."], "members": [{"member": "Sc(NH2)3", "ωB97M-V": 8.39, "PBE0-D3(BJ)": 8.12, "r²SCAN-D4": 7.95, "B2GP-PLYP-D3(BJ)": 8.38, "CCSD(T)": 8.47}, {"member": "Sc(NMe2)3", "ωB97M-V": 7.04, "PBE0-D3(BJ)": 6.88, "r²SCAN-D4": 6.74, "B2GP-PLYP-D3(BJ)": 7.04}], "agreement": {"margin": 0.05, "all methods": {"on_each_member's_sign": {"agree": 2, "disagree": 0}, "on_each_pair's_order": {"agree": 1, "disagree": 0}}, "PBE0-D3(BJ) against ωB97M-V": {"on_each_member's_sign": {"agree": 2, "disagree": 0}, "on_each_pair's_order": {"agree": 1, "disagree": 0}, "mean_difference": -0.215, "mean_absolute_difference_as_percent_of_the_mean_size": 2.8, "mean_absolute_difference_in_changes_between_members_as_percent_of_their_mean_size": 8.1}, "r²SCAN-D4 against ωB97M-V": {"on_each_member's_sign": {"agree": 2, "disagree": 0}, "on_each_pair's_order": {"agree": 1, "disagree": 0}, "mean_difference": -0.37, "mean_absolute_difference_as_percent_of_the_mean_size": 4.8, "mean_absolute_difference_in_changes_between_members_as_percent_of_their_mean_size": 10.4}, "B2GP-PLYP-D3(BJ) against ωB97M-V": {"on_each_member's_sign": {"agree": 2, "disagree": 0}, "on_each_pair's_order": {"agree": 1, "disagree": 0}, "mean_difference": -0.005, "mean_absolute_difference_as_percent_of_the_mean_size": 0.1, "mean_absolute_difference_in_changes_between_members_as_percent_of_their_mean_size": 0.7}}}, {"quantity": "the adiabatic electron affinity, in eV", "methods_and_checks": ["Single points in PySCF, in a triple-zeta basis with diffuse functions (quadruple zeta for CCSD(T)), on ωB97X-D3(BJ) structures, with a shared spin–orbit shift and, unless the value is vertical, zero-point energy. A member may never have been made. Each ion has the lowest form that any start reached. Other isomers weren't searched for, and may lie lower. The check that follows covers only the members that are marked as within it. On 36 measured adiabatic electron affinities of transition metals' compounds (mostly oxides and carbonyls, with only two halides), ωB97M-V is off by a mean of 0.20 eV (9.8%), which passes the limit of 12% that was set beforehand, as do its trends."], "members": [{"member": "Sc(NH2)3", "note": "In ωB97M-V the anion lies above the neutral and a free electron, so it's at best metastable.", "ωB97M-V": -0.04, "PBE0-D3(BJ)": 0.11, "r²SCAN-D4": 0.15, "B2GP-PLYP-D3(BJ)": 0.07, "CCSD(T)": 0.15}, {"member": "Sc(NMe2)3", "ωB97M-V": 0.18, "PBE0-D3(BJ)": 0.34, "r²SCAN-D4": 0.42, "B2GP-PLYP-D3(BJ)": 0.26}], "agreement": {"margin": 0.05, "all methods": {"on_each_member's_sign": {"agree": 1, "disagree": 0, "too_close_to_tell": 1}, "on_each_pair's_order": {"agree": 1, "disagree": 0}}, "PBE0-D3(BJ) against ωB97M-V": {"on_each_member's_sign": {"agree": 1, "disagree": 0, "too_close_to_tell": 1}, "on_each_pair's_order": {"agree": 1, "disagree": 0}, "mean_difference": 0.155, "mean_absolute_difference_as_percent_of_the_mean_size": 140.9, "mean_absolute_difference_in_changes_between_members_as_percent_of_their_mean_size": 4.5}, "r²SCAN-D4 against ωB97M-V": {"on_each_member's_sign": {"agree": 1, "disagree": 0, "too_close_to_tell": 1}, "on_each_pair's_order": {"agree": 1, "disagree": 0}, "mean_difference": 0.215, "mean_absolute_difference_as_percent_of_the_mean_size": 195.5, "mean_absolute_difference_in_changes_between_members_as_percent_of_their_mean_size": 22.7}, "B2GP-PLYP-D3(BJ) against ωB97M-V": {"on_each_member's_sign": {"agree": 1, "disagree": 0, "too_close_to_tell": 1}, "on_each_pair's_order": {"agree": 1, "disagree": 0}, "mean_difference": 0.095, "mean_absolute_difference_as_percent_of_the_mean_size": 86.4, "mean_absolute_difference_in_changes_between_members_as_percent_of_their_mean_size": 13.6}}}, {"quantity": "the peak of the total cross section for ionisation by electrons, in Å²", "methods_and_checks": ["The binary-encounter-Bethe (BEB) model, on PySCF's Hartree–Fock orbitals with its threshold moved to DFT's ionisation energy, or on G₀W₀'s levels from ωB97X-D3(BJ). Both have core potentials beyond Ne. On 1 measured peak cross section of a transition metal's compound, BEB on Hartree–Fock's levels is off by 0.30 Å² (2.0%), but that is too few to judge."], "members": [{"member": "Sc(NH2)3", "BEB on Hartree–Fock's levels": 11.6, "BEB on G₀W₀'s levels": 13.1}, {"member": "Sc(NMe2)3", "BEB on Hartree–Fock's levels": 27.2, "BEB on G₀W₀'s levels": 31.1}], "agreement": {"BEB on G₀W₀'s levels against BEB on Hartree–Fock's levels": {"on_each_member's_sign": {"agree": 2, "disagree": 0}, "on_each_pair's_order": {"agree": 1, "disagree": 0}, "mean_difference": 2.7, "mean_absolute_difference_as_percent_of_the_mean_size": 13.9, "mean_absolute_difference_in_changes_between_members_as_percent_of_their_mean_size": 15.4}}}, {"quantity": "the mean static electronic polarisability, in Å³", "methods_and_checks": ["ωB97M-V without its VV10 term, in PySCF, with all electrons in x2c-TZVPPall and diffuse functions. The polarisability is the electronic part alone, from the dipole in small static fields. The check that follows covers only the members that are marked as within it. On 16 measured polarisabilities (of hydrides, halides, three metallocenes and OsO4), ωB97M-V is off by a mean of 0.31 Å³ (3.6%), which passes the limit of 6% that was set beforehand, as do its trends."], "members": [{"member": "Sc(NH2)3", "ωB97M-V": 9.92}, {"member": "Sc(NMe2)3", "ωB97M-V": 21.8}]}]}